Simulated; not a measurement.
{"formula": "Ba3Ir(CN)3", "space_group": "P6_3/m", "property": "point defect", "of": {"defect": "interstitial H"}, "method": {"name": "HSE06 supercell at one k-point, with the atoms held where r²SCAN left them after a search in PBEsol, and corrected for its size", "program": "VASP 6.6.1, with our DFT code for the band gap and the permittivities, and pydefect 0.10.1 for the correction", "known_error": "Hydrogen's levels were 0.09 eV from measured ones on average in eight semiconductors."}, "notes": ["Charges from +1 to −1 were calculated, in a supercell of 60 atoms whose images lie 10.9 Å apart. There, at one mean-value k-point, away from Γ, VASP relaxed twelve defect structures with PBEsol, and then, with r²SCAN, the best at each charge that the defect held. A relaxation stops, often at its first step in the second functional, once it is predicted to gain under 4 meV more in the first or 8 meV in the second, and that gain is counted. One that runs out of steps may have up to 50 meV left. The size correction (after Kumagai and Oba) uses a static permittivity of 11.6 to 14.3 by axis.", "Only its likeliest places were calculated, so a lower one may have been missed. Only the nearest neighbours are listed, so longer bonds may be left out."], "structure": {"cell": {"a": 9.267, "c": 5.793}, "sites": [["Ba", "6h", 0.3757, 0.0715, 0.25], ["Ir", "2c", "1/3", "2/3", 0.25], ["C", "6h", 0.1477, 0.6994, 0.25], ["N", "6h", 0.0303, 0.7262, 0.25]], "relaxed_in": "r²SCAN", "starting_structure": "a calculated one from the Materials Project"}, "values": {"host_band_gap_eV": 1.14, "stable_charges": [1, -1], "transition_levels": [{"charges": "+1/-1", "above_valence_band_eV": 0.75, "below_conduction_band_eV": 0.39}]}, "ground_state": {"method": "r²SCAN", "program": "our DFT code", "energy_above_hull_meV_per_atom": 0, "magnetic_order": "none"}, "notes_on_the_results": {"notes": ["VASP then ran HSE06 on two of the defect's structures and on the perfect cell, with the atoms held. Those are the states that were stable in r²SCAN or might become so, and the hybrid hasn't tested any other charge. The valence-band top is the perfect cell's highest level, moved by r²SCAN's step from its k-point to the true top, and the gap of 1.1 eV is HSE06's by our DFT code. These values leave out spin–orbit coupling, which hardly changes the ground state's gap.", "As the Fermi level rises through the gap, the defect's charge goes from +1 to −1. (+1/−1) lies 0.75 eV above the valence-band top and 0.39 eV below the conduction-band bottom. It takes more than one electron at once (negative U), and there the charge 0 lies 0.34 eV higher by a hydrogen-like estimate.", "Counting from the valence-band top, the study from r²SCAN's energies, in the same gap, has (+1/−1) at 0.67 eV.", "At a charge of +1, it has 1 Ir at 1.69 Å. At a charge of −1, it has 3 Ba at 2.78 Å and 3 N at 3.00 Å.", "The remaining notes are on the crystal's structure and ground state.", "At its size, the gap in r²SCAN is typically 20 to 40% too narrow, by our tests, and can be under half the real one."]}, "run_times": {"this_property": ["Our DFT code, r²SCAN single point (20 atoms, 36 k-points): 18 s on 4 vCPUs (AMD EPYC).", "Our DFT code, HSE06 single point with band energies (20 atoms, 45 k-points, bands at 2 k-points): 2.6 min on 16 vCPUs (AMD EPYC).", "Our DFT code, HSE06 single point (20 atoms, 45 k-points): 1.8 min on 16 vCPUs (AMD EPYC).", "Our DFT code, r²SCAN single point with band energies (20 atoms, 80 k-points, bands at 4 k-points): 19 s on 4 vCPUs (AMD EPYC).", "Our DFT code, r²SCAN DFPT Γ-point phonons, permittivity and Born charges with their ground state (20 atoms, 96 k-points, further k-points of its own for the field's response): 99 s on 16 vCPUs (AMD EPYC).", "pydefect, finite-size charge corrections, 21 runs: 2 to 5 s each on 4 vCPUs, summing to 52 s.", "Its runs, timed or not, include those on the perfect crystal, and the semilocal search for the defect's structures."]}}